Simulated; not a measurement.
{"formula": "NbV3Ga2C2", "space_group": "P3m1", "property": "orbital make-up of the electronic states", "method": {"name": "r²SCAN, with Löwdin's projections of the states", "program": "our DFT code", "known_error": "In our tests on 61 crystals, our DFT code and VASP agreed within 0.05 eV on a centre and 1 point on a share nine times in ten, but another choice of orbitals often changes a share by 10 to 60% of itself, and typically moves a centre by 0.1 eV, or by 0.3 for an early metal's d and 0.7 for a metal's p."}, "notes": ["Our DFT code projects the states on free atoms' orbitals, made orthogonal by Löwdin's method, and our own script averages over energy, so counts and shares are approximate.", "A shell's centre is the mean energy of the middle 80% of its filled states, over all its element's atoms, and its marks are the means around their 10% and 90% points. Its count includes its share of the bonds, so a formally empty shell has one too.", "Energies are from the Fermi level, and states are counted down to −17 eV. A shell may have gaps between its marks, so its centre is a mean and needn't be a level. Weight in a distant band can pull a mark far out, and the centre too.", "Densities of states are of both spins, and are converged to about 5%, except beside narrow peaks and in dips. Those at the Fermi level are averaged over about 0.1 eV, so beside a steep edge they take in its tail.", "The rest of the states lies in shells that aren't named, such as most elements' outer s, or in no orbital, as between the atoms. Most metals' empty p shells aren't projected on, so their neighbours' counts and shares take in part of that weight."], "structure": {"cell": {"a": 2.98, "c": 12.989}, "sites": [["Nb", "1a", 0, 0, 0], ["V", "1a", 0, 0, 0.3328], ["V", "1b", "1/3", "2/3", 0.4974], ["V", "1b", "1/3", "2/3", 0.8174], ["Ga", "1a", 0, 0, 0.6574], ["Ga", "1b", "1/3", "2/3", 0.1728], ["C", "1c", "2/3", "1/3", 0.415], ["C", "1c", "2/3", "1/3", 0.8975]], "relaxed_in": "r²SCAN", "starting_structure": "a calculated one from the Open Quantum Materials Database"}, "values": {"filled_shells": {"Nb 4d": {"electrons_per_atom": 4.1, "centre_eV": -3.27, "lower_mark_eV": null, "upper_mark_eV": -0.8}, "V 3d": {"electrons_per_atom": 3.9, "centre_eV": -2.63, "lower_mark_eV": -6.4, "upper_mark_eV": -0.4}, "Ga 4s": {"electrons_per_atom": 1.2, "centre_eV": -6.52, "lower_mark_eV": -9.4, "upper_mark_eV": -3.2}, "Ga 4p": {"electrons_per_atom": 2.2, "centre_eV": -3.32, "lower_mark_eV": null, "upper_mark_eV": -1.4}, "C 2p": {"electrons_per_atom": 3.2, "centre_eV": -4.65, "lower_mark_eV": -6.1, "upper_mark_eV": -3.3}}, "states_at_the_fermi_level_per_eV_per_atom": 0.58, "mean_states_per_eV_per_atom_in_ranges_from_the_fermi_level": {"−1.5 to 0 eV": 0.43, "−0.3 to 0 eV": 0.58, "0 to 0.3 eV": 0.51, "0 to 1.5 eV": 0.78}, "shares_at_the_fermi_level_percent": {"V 3d": 75, "Nb 4d": 14, "Ga 4p": 7, "C 2p": 2, "the rest": 2}, "states_at_the_fermi_level_per_eV_per_atom_of_its_element": {"Nb 4d": 0.63, "V 3d": 1.16, "Ga 4s": 0.003, "Ga 4p": 0.15, "C 2p": 0.054}}, "ground_state": {"method": "r²SCAN", "program": "our DFT code", "energy_above_hull_meV_per_atom": 26, "magnetic_order": "none"}, "notes_on_the_results": {"notes": ["Part of Nb 4d lies far down, among the s bands, which pull its lower mark down to −8.1 eV, so that isn't given as a value.", "Part of Ga 4p lies far down, among the s bands, which pull its lower mark down to −7.9 eV, so that isn't given as a value.", "Within 1.5 eV of the Fermi level the density of states, per eV and atom and averaged over about 0.1 eV, is highest (1.56) at the upper end of that range. Within 1.5 eV of the Fermi level it is lowest (0.25) at −0.65 eV."]}, "run_times": {"this_property": ["Our DFT code, r²SCAN single point with density of states (8 atoms, 588 k-points, 3,125-point k-mesh for the density of states): 21 s on 16 vCPUs (AMD EPYC)."]}}